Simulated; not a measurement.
{"formula": "KEuVSe4", "space_group": "P2_1/m", "property": "effective masses", "method": {"name": "r²SCAN+rVV10 without spin–orbit coupling or phonons, as the bare bands' conductivity masses, averaged over each edge's carriers at 300 K", "program": "The DFT code and BoltzTraP2 26.3.1", "known_error": "Our tests don't cover masses that fail their checks, or that are from a gap under 0.1 eV."}, "notes": ["Carrier masses, by BoltzTraP2 on the DFT code's bands in r²SCAN+rVV10 without spin–orbit coupling, whose gap is 0.09 eV. They are averaged over the carriers in all of a band edge's valleys at 300 K, with one relaxation time. The figures in these notes are only a guide, and aren't given as values.", "Values are capped at 50 mₑ. A heavier mass is only rough, and the interpolation's noise can make it far too light.", "r²SCAN+rVV10 puts europium's filled 4f states too high, so the holes here may be theirs where a real crystal's aren't.", "The remaining notes are on the crystal's structure and ground state.", "r²SCAN can make the volume of a compound of divalent Eu 5% too small.", "r²SCAN puts europium's filled 4f states too high, so the real gap may be much wider than r²SCAN's.", "r²SCAN+rVV10 can choose the wrong magnetic order, or give one to a crystal that really has none."], "caution": "Some of these results are doubtful; see the notes after them.", "values": {"electron_mass_mₑ": null, "hole_mass_mₑ": null}, "structure": {"cell": {"a": 6.796, "b": 6.831, "c": 8.933, "beta": 108.05}, "sites": [["K", "2e", 0.2249, 0.25, 0.4306], ["Eu", "2e", 0.2701, 0.25, 0.9528], ["V", "2e", 0.7072, 0.25, 0.8105], ["Se", "2e", 0.8951, 0.25, 0.0698], ["Se", "2e", 0.9098, 0.25, 0.6504], ["Se", "4f", 0.4848, 0.5092, 0.7608]], "relaxed_in": "r²SCAN+rVV10", "starting_structure": "a calculated one from the Open Quantum Materials Database"}, "ground_state": {"method": "r²SCAN+rVV10", "program": "dft", "energy_above_hull_meV_per_atom": 6, "magnetic_order": "ferromagnetic", "kind_of_order_is_decided_in_this_method": false}, "notes_on_the_results": {"notes": ["Electrons, whose edge lies at Γ: 1.12 mₑ along b, 2.34 at 7° from a and 10.2 at 7° from the normal to the ab plane, with a harmonic mean of 2.11. Their density-of-states mass, that of one band with both spins which would hold as many carriers as all their valleys do, is 1.69 mₑ. At the edge's own wavevector, the next band of its spin lies 0.31 eV higher. Among the states within 0.1 eV of the edge, that vertical distance falls to about 0.14 eV. The other spin's edge lies about 0.32 eV higher.", "Holes, whose edge lies at Γ: 6.45 mₑ along b, 24.4 at 6° from a and 76 at 6° from the normal to the ab plane, with a harmonic mean of 14.3. Their density-of-states mass, that of one band with both spins which would hold as many carriers as all their valleys do, is 6.00 mₑ. At the edge's own wavevector, the next band of its spin lies 0.10 eV lower. Among the states within 0.1 eV of the edge, that vertical distance falls to zero. The other spin's edge lies about 1.04 eV lower.", "With a gap under 0.1 eV the masses are unsure, since a slight error in the levels could close it, or change a light mass greatly.", "The remaining notes are on the crystal's structure and ground state.", "The magnetic order is undecided, since the lowest states are too close to rank with confidence."]}, "run_times": {"this_property": ["r²SCAN+rVV10 single point with band energies, 5 runs (14 atoms, 240 k-points, spin-polarised): from 70 s (bands at 48 k-points) to 2.5 min (bands at 320 k-points) on 16 vCPUs (Intel Xeon), summing to 9.1 min.", "BoltzTraP2, band interpolation and Boltzmann transport (14 atoms, 19 bands, 510 irreducible k-points): 10 s on 4 vCPUs (AMD EPYC).", "Together these used 2.4 vCPU-hours."]}}